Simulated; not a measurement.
{"material": "amorphous Si₅₀B₃₄Zr₁₆ oxynitride with 5% N", "family": "silicate glasses and oxynitrides", "design": {"base": "Si", "second": "B", "second_percent": 34, "third": "Zr", "third_percent": 16, "fourth": null, "fourth_percent": 0, "nitrogen": 5}, "nominal_atomic_percent": {"B": 12.21, "N": 3.2, "O": 60.89, "Si": 17.95, "Zr": 5.74}, "method": "One cell of this glass, which learned potentials quenched from the melt and DFT then relaxed. One cell's values scatter about the glass's. Springs kept the hot anions from pairing. So fast a quench leaves more disorder than a real glass has, and the composition may really crystallise or unmix. VASP then calculated the cells in r²SCAN+rVV10 at one k-point, without spin. A cell counts as relaxed if no force is over 0.15 eV/Å. A learned potential proposes how the ions follow a strain or a field, and directions in which it slides are pinned. That can leave one cell's modulus a fifth too high. The moduli are Voigt's averages, an upper bound. Neighbours are counted within 1.32 times the cation's usual distance to its three nearest anions, and their means are over the cations. The mean bond length averages each kind of bond's median. The formation energy is from the elements' crystals and molecules, whose runs had their own cutoff and k-meshes, with no correction. The electrons' responses are plain r²SCAN's. The spectrum is of independent electrons on a finer mesh, with the empty bands raised by HSE06's shift. Tauc's line is fitted where α is 30,000 to 200,000 per cm, and no gap is given where it ends well below the cells' lowest transitions. The index is at 633 nm, from ε∞ in a finite field, with that spectrum's dispersion.", "check_against_measurements": {"summary": "Against measurements on dense films and bulk glasses of oxides and oxynitrides, this method's mean error, and its root-mean-square error in a change, were: density 1% low and 5% (45 cases); Young's modulus 18% low and 21% (29 cases); index 1% high and 3% (34 cases); dielectric constant κ 3% low and 37% (76 cases); Tauc gap 13% low and 23% (31 cases, and 1 with no value). Over amorphous materials of all sorts, they were 1% high and 2% for 50 bond lengths, and 1% high and 13% for 53 coordination numbers. No formation energy or thermal conductivity was compared.", "properties": {"density": {"bar": "met", "least_change_taken_as_resolved": "12%"}, "Young's modulus": {"bar": "missed, with an error in a change of 21% (23% among films), against a bar of 11% and 64% for predicting no change", "least_change_taken_as_resolved": "26%"}, "refractive index": {"bar": "missed, with an error in a change of 4.1% among films, against a bar of 3.5% and 19% for predicting no change", "least_change_taken_as_resolved": "7%"}, "dielectric constant κ": {"bar": "missed, with an error in a change of 37% (45% among films), against a bar of 15% and 90% for predicting no change", "least_change_taken_as_resolved": "57%"}, "Tauc gap": {"bar": "missed, with an error in a change of 23%, against a bar of 9% and 39% for predicting no change", "least_change_taken_as_resolved": "26%"}, "mean bond length": {"bar": "missed, with an error in a change of 2.7% among films, against a bar of 2% and 22% for predicting no change", "least_change_taken_as_resolved": "4%"}, "mean coordination number": {"bar": "missed, with an error in a change of 13% (15% among films), against a bar of 10% and 69% for predicting no change", "least_change_taken_as_resolved": "17%"}}}, "atoms_in_the_cell": {"B": 12, "N": 4, "O": 62, "Si": 19, "Zr": 6}, "density_g_per_cm3": 2.737, "mean_coordination": 4.0, "mean_bond_length_angstrom": 1.679, "formation_energy_ev_per_atom": -2.818, "static_dielectric_constant": 5.871, "refractive_index": 1.63, "tauc_gap_ev": 5.161, "electronic_dielectric_constant": 2.607, "hse06_gap_between_levels_at_gamma_ev": 4.818, "failures": ["It gave no elastic constants. They came out unstable, which this method's noise can cause."], "structure_from_the_learned_potential": {"cubic_cell_side_angstrom": 11.119, "positions_angstrom": {"B": [[2.645, 8.37, 5.502], [1.496, 4.598, 8.321], [9.324, 0.868, 9.395], [0.04, 3.125, 0.234], [7.287, 5.144, 0.301], [7.304, 3.285, 7.051], [10.133, 3.311, 9.204], [2.731, 3.263, 6.854], [6.228, 9.328, 2.807], [10.334, 5.399, 8.34], [3.939, 5.112, 6.037], [4.438, 8.774, 6.978]], "N": [[8.605, 0.149, 8.358], [4.735, 8.575, 10.987], [9.113, 0.158, 10.652], [9.907, 8.643, 4.647]], "O": [[6.624, 2.101, 1.41], [4.501, 3.073, 4.23], [0.6, 0.331, 4.459], [9.799, 4.124, 8.16], [7.547, 7.616, 5.67], [10.701, 3.895, 10.3], [1.372, 3.188, 0.498], [3.397, 6.951, 9.278], [3.025, 7.9, 4.294], [3.289, 8.101, 6.673], [0.49, 10.357, 7.964], [4.754, 5.505, 3.078], [7.848, 2.914, 3.924], [2.92, 2.103, 6.171], [9.651, 1.082, 3.007], [9.32, 7.146, 2.333], [2.958, 7.638, 1.762], [9.777, 4.495, 3.115], [6.592, 9.656, 1.538], [0.652, 7.678, 2.993], [3.255, 0.706, 4.043], [5.126, 9.29, 5.891], [1.582, 9.201, 5.553], [0.718, 10.685, 10.701], [9.805, 8.331, 7.133], [7.408, 4.417, 6.363], [10.031, 1.973, 9.091], [8.577, 8.7, 9.472], [3.784, 4.152, 6.995], [9.505, 6.38, 8.769], [4.986, 5.951, 6.003], [7.261, 4.245, 10.386], [10.516, 2.739, 5.027], [7.629, 5.658, 3.735], [5.791, 8.037, 3.053], [5.019, 4.891, 9.198], [3.79, 5.434, 0.301], [6.53, 6.194, 0.547], [10.289, 2.309, 0.895], [5.296, 2.465, 10.289], [7.322, 10.707, 6.17], [8.272, 4.79, 1.262], [3.856, 2.353, 1.31], [2.382, 4.581, 9.331], [0.552, 5.593, 8.213], [2.455, 3.859, 2.784], [4.878, 0.198, 0.53], [0.076, 8.376, 9.483], [10.228, 9.614, 2.035], [3.014, 5.069, 4.998], [9.682, 6.015, 5.687], [1.519, 1.297, 2.199], [5.243, 0.877, 5.577], [9.679, 0.411, 5.774], [6.281, 10.286, 3.783], [4.837, 8.923, 8.251], [1.523, 3.566, 7.403], [2.561, 9.412, 9.408], [8.102, 2.226, 6.554], [6.597, 3.004, 8.167], [2.008, 9.899, 2.783], [6.604, 10.297, 10.074]], "Si": [[5.961, 10.561, 5.343], [3.64, 5.459, 9.825], [2.34, 2.683, 1.682], [8.129, 10.236, 9.67], [8.344, 0.648, 6.78], [6.01, 3.68, 9.503], [4.014, 1.75, 5.02], [5.223, 1.775, 0.634], [2.145, 8.264, 2.939], [8.794, 5.657, 2.591], [1.886, 0.236, 3.399], [10.333, 1.278, 4.466], [9.167, 7.541, 5.705], [10.276, 8.312, 3.016], [3.88, 8.471, 9.535], [5.656, 9.925, 0.217], [9.817, 7.956, 8.774], [0.995, 9.75, 9.397], [3.699, 4.412, 3.671]], "Zr": [[8.406, 2.667, 2.167], [9.028, 4.138, 5.107], [10.574, 0.137, 0.988], [4.727, 6.862, 1.292], [6.145, 6.691, 4.599], [11.001, 9.855, 6.114]]}}, "structure_relaxed_by_dft": {"cubic_cell_side_angstrom": 11.107, "positions_angstrom": {"B": [[2.646, 8.395, 5.488], [1.474, 4.575, 8.345], [9.32, 0.884, 9.377], [0.029, 3.149, 0.218], [7.291, 5.12, 0.291], [7.279, 3.297, 6.992], [10.112, 3.318, 9.173], [2.704, 3.234, 6.889], [6.231, 9.284, 2.816], [10.311, 5.405, 8.304], [3.896, 5.118, 6.058], [4.425, 8.739, 6.983]], "N": [[8.587, 0.171, 8.339], [4.748, 8.54, 10.984], [9.105, 0.169, 10.632], [9.913, 8.65, 4.648]], "O": [[6.601, 2.078, 1.407], [4.489, 3.058, 4.244], [0.591, 0.333, 4.422], [9.767, 4.129, 8.126], [7.547, 7.612, 5.682], [10.678, 3.916, 10.269], [1.362, 3.199, 0.486], [3.394, 6.919, 9.288], [3.007, 7.888, 4.286], [3.261, 8.093, 6.672], [0.504, 10.362, 7.963], [4.758, 5.483, 3.101], [7.85, 2.953, 3.897], [2.925, 2.078, 6.199], [9.623, 1.094, 2.996], [9.304, 7.168, 2.32], [2.968, 7.611, 1.751], [9.816, 4.526, 3.111], [6.595, 9.602, 1.542], [0.652, 7.672, 2.975], [3.243, 0.702, 4.043], [5.113, 9.268, 5.897], [1.641, 9.305, 5.516], [0.736, 10.699, 10.692], [9.812, 8.353, 7.128], [7.368, 4.425, 6.283], [10.047, 1.978, 9.08], [8.551, 8.71, 9.454], [3.726, 4.163, 7.018], [9.492, 6.391, 8.752], [4.939, 5.971, 6.024], [7.253, 4.204, 10.38], [10.527, 2.751, 5.004], [7.656, 5.658, 3.73], [5.807, 7.991, 3.083], [4.993, 4.846, 9.212], [3.8, 5.397, 0.335], [6.541, 6.179, 0.537], [10.266, 2.332, 0.886], [5.311, 2.404, 10.253], [7.329, 10.683, 6.145], [8.278, 4.78, 1.259], [3.846, 2.357, 1.278], [2.344, 4.577, 9.371], [0.547, 5.584, 8.184], [2.451, 3.846, 2.783], [4.858, 0.166, 0.57], [0.07, 8.382, 9.489], [10.231, 9.625, 2.034], [2.986, 5.048, 5.003], [9.688, 6.027, 5.718], [1.52, 1.299, 2.178], [5.235, 0.856, 5.581], [9.676, 0.426, 5.756], [6.261, 10.253, 3.781], [4.839, 8.874, 8.254], [1.501, 3.502, 7.468], [2.567, 9.385, 9.413], [8.087, 2.232, 6.511], [6.588, 3.023, 8.122], [2.02, 9.886, 2.746], [6.587, 10.318, 10.076]], "Si": [[5.955, 10.53, 5.343], [3.623, 5.429, 9.845], [2.334, 2.69, 1.662], [8.11, 10.251, 9.653], [8.335, 0.654, 6.757], [6.005, 3.643, 9.483], [4.004, 1.732, 5.033], [5.207, 1.745, 0.625], [2.147, 8.25, 2.92], [8.811, 5.666, 2.576], [1.886, 0.23, 3.376], [10.323, 1.288, 4.446], [9.171, 7.557, 5.712], [10.27, 8.321, 3.012], [3.882, 8.437, 9.542], [5.655, 9.896, 0.227], [9.801, 7.97, 8.767], [1.006, 9.746, 9.397], [3.688, 4.399, 3.685]], "Zr": [[8.384, 2.664, 2.136], [9.054, 4.162, 5.083], [10.566, 0.15, 0.981], [4.744, 6.835, 1.306], [6.158, 6.647, 4.638], [11.018, 9.877, 6.102]]}}, "run_times": ["melt and quench on the learned potential PET-MAD-S 1.6 (with VASP's single points, to correct its pressure), 6 runs (98 to 103 atoms): 3,060 to 5,364 s each on 4 vCPUs (AMD EPYC, Intel Xeon).", "r²SCAN+rVV10 relaxation in VASP, 6 runs (98 to 103 atoms): 266 to 481 s each on 16 vCPUs (AMD EPYC, Intel Xeon).", "r²SCAN response to a field in VASP, 4 runs (98 to 103 atoms): 816 to 2,800 s each on 16 vCPUs (AMD EPYC, Intel Xeon).", "r²SCAN+rVV10 force constants in VASP, 4 runs (98 to 103 atoms): 631 to 832 s each on 16 vCPUs (AMD EPYC).", "r²SCAN+rVV10 elastic constants in VASP, 4 runs (98 to 103 atoms): 970 to 1,304 s each on 16 vCPUs (AMD EPYC).", "HSE06 levels in VASP, 4 runs (98 to 103 atoms): 112 to 208 s each on 16 vCPUs (AMD EPYC, Intel Xeon).", "r²SCAN optical spectrum in VASP, 4 runs (98 to 103 atoms): 534 to 1,585 s each on 16 vCPUs (AMD EPYC).", "r²SCAN response to a field in VASP (again, by damped steps, as the Born charges had missed their sum rule), 2 runs (98 to 103 atoms): 1,244 to 2,448 s each on 16 vCPUs (AMD EPYC, Intel Xeon).", "r²SCAN+rVV10 elastic constants in VASP, with no result, 2 runs: 772 to 781 s each on 16 vCPUs (AMD EPYC)."]}